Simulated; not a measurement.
{"formula": "CoPd5As", "space_group": "P4/mmm", "property": "magnetic ground state among collinear orders", "method": {"name": "r²SCAN", "program": "dft", "known_error": "On metals of V to Ni other than oxides and halides in our tests, it told rightly whether a magnet has a net moment or is an antiferromagnet in 82 of 96, made strong magnets' net moments 14% too large on average, and gave moments to 13 of 22 that have no magnetic order. Its competing phases and elements may have used any of our builds. Put on one zero, their energies agreed within 0.13 meV per atom in nine of ten, but about one magnetic run in fifty ended in another state."}, "notes": ["The moments are spins alone, and a site's is that within a sphere whose radius is about 0.4 of its atom's shortest bond.", "A label such as Pd1 counts that element's sites, in the structure's order.", "The polarisation is averaged over about 0.1 eV.", "Moments that are too large can reverse the polarisation's sign, as they do in iron.", "r²SCAN puts the magnetic metals Cr, Fe and Co too low in energy beside many of their compounds, so one that has been made can seem unstable, most of all where that element is among its competing phases.", "In our tests r²SCAN made most magnetic metals' net moments too large, a few by over half. A weak moment can be several times too large, and even a large one may not be real."], "caution": "Some of these results are doubtful; see the notes after them.", "values": {"magnetic_order": "ferromagnetic", "kind_of_order_is_decided_in_this_method": true, "net_moment_μB_per_formula_unit": 2.87, "magnetisation_T": 0.31, "site_moments_μB": {"Co": 2.46, "Pd1": 0.15, "Pd2": 0.09}, "spin_polarisation_at_fermi_level_percent": 7, "list_of_orders": [{"order": "parallel spins", "energy_meV_per_magnetic_atom": 0}, {"order": "spins opposed in none of the Co–Co pairs at 3.94 Å and all at 6.89 Å", "energy_meV_per_magnetic_atom": 5.9}, {"order": "spins opposed in 1/4 of the Co–Co pairs at 3.94 Å and none at 6.89 Å", "energy_meV_per_magnetic_atom": 25}, {"order": "spins opposed in all of the Co–Co pairs at 3.94 Å and none at 6.89 Å", "energy_meV_per_magnetic_atom": 32}]}, "structure": {"cell": {"a": 3.939, "c": 6.891}, "sites": [["Co", "1a", 0, 0, 0], ["Pd", "1c", 0.5, 0.5, 0], ["Pd", "4i", 0, 0.5, 0.2782], ["As", "1d", 0.5, 0.5, 0.5]], "relaxed_in": "r²SCAN", "starting_structure": "a calculated one from the Alexandria database"}, "ground_state": {"method": "r²SCAN", "program": "dft", "energy_above_hull_meV_per_atom": 16}, "notes_on_the_results": {"notes": ["By their coarse meshes of k-points, the list's energies can be several meV off.", "This is the lowest state found from eight collinear starts. The list's distances and energies, per Co, are from rougher runs with fewer k-points, on the structure relaxed from parallel spins. With the full k-points, and relaxed only where that promised a gain, the best other state lies 9.7 meV per Co higher. The list leaves out further states, from +34 up."]}}